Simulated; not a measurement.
{"formula": "Na3CoPd3O8", "space_group": "C2/m", "property": "band gap", "method": {"name": "HSE06, without phonons or spin–orbit coupling", "program": "dft", "known_error": "In our tests on 44 magnetic insulators of 3d metals, HSE06 missed the measured gap, mostly an edge of absorption, by 0.7 eV on average, and was usually too wide."}, "notes": ["Whether the gap is direct is judged in the zone of the magnetic cell, which is twice as large as the crystal's primitive cell and folds its bands.", "The remaining notes are on the crystal's structure and ground state.", "r²SCAN+U can choose the wrong magnetic order, or give one to a crystal that really has none."], "caution": "Some of these results are doubtful; see the notes after them.", "structure": {"cell": {"a": 10.894, "b": 6.048, "c": 6.334, "beta": 123.19}, "sites": [["Na", "2a", 0, 0, 0], ["Na", "4e", 0.25, 0.25, 0], ["Co", "2c", 0, 0, 0.5], ["Pd", "2d", 0, 0.5, 0.5], ["Pd", "4f", 0.25, 0.25, 0.5], ["O", "4i", 0.2358, 0, 0.6984], ["O", "4i", 0.2476, 0, 0.2847], ["O", "8j", 0.028, 0.2527, 0.3134]], "relaxed_in": "r²SCAN+U (U = 2.3 eV on Co)", "starting_structure": "a calculated one from the Alexandria database"}, "values": {"band_gap_eV": 1.63, "gap_type": "direct", "least_direct_gap_eV": 1.63, "sizes_of_the_largest_moments_within_atomic_spheres_μB": {"Co": 2.61, "Pd": 0.58, "O": 0.14}}, "ground_state": {"method": "r²SCAN+U", "program": "dft", "energy_above_hull_meV_per_atom": 62, "band_gap_eV": 0.61, "magnetic_order": "antiferromagnetic"}, "notes_on_the_results": {"notes": ["HSE06 can hold up moments and open a false gap in a compound of a 4d or 5d metal that is really a metal, as many ruthenates and molybdates are."]}, "run_times": {"this_property": ["HSE06 single point with band energies (30 atoms, 24 k-points, bands at 5 k-points, spin-polarised): 6.3 min on 16 vCPUs (Intel Xeon)."]}}